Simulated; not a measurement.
{"step": "CH2CCH2* → CH2CCH* + H*", "face": "RhAl(110)", "about": "Part of a network of reactions for the thermal atomic layer deposition of RhAl on itself. The slab was cut from the crystal at rev-vdW-DF2's lattice (a = 2.990 Å), and is 6.4 Å thick, with its lowest 50% of atoms held and Al and Rh outermost. In rev-vdW-DF2 it had the lowest surface energy of 8 endings of 5 low-index faces that aren't polar, each in its smallest cell, at chemical potentials midway between those of the film's equilibria with its two neighbouring solids. In rev-vdW-DF2's tests of this slab with Cl, CO and an adatom, a finer k-mesh than the energies' moved an energy of adsorption by up to 0.04 eV (2.3%), a wider cell (where the site was the same) by 0.009 eV (0.5%), and more held layers by 0.06 eV (3.7%), where the percentages are of those energies' mean size.", "method": "Plane-wave PAW DFT in our DFT code. rev-vdW-DF2 made the structures and vibrations, from starts that learned potentials proposed, and r²SCAN+rVV10, optB88-vdW and RPBE are single points on those structures. optB88-vdW is close kin to rev-vdW-DF2, so their agreement shows little, and RPBE has no dispersion, so it binds large fragments too weakly. A star marks what is adsorbed. Each fragment is alone in its cell on a clean face, where a film that grows is crowded and rough. Energies are electronic, with no zero-point energy unless they say so. The slab is Al32Rh32, with its lowest 32 atoms held, in a cell of 1.01 nm² by 22.5 Å, with a dipole correction. Its k-mesh is 2×2 shifted for structures and 3×3 for energies, which are extrapolated from a Gaussian smearing of 0.2 eV. Each energy had a search for lower electronic states. rev-vdW-DF2's also tested for a magnet, and the other methods have spin only where it found one. Wavenumbers are with the slab held still, so by the reduced mass the stretch of a bond to one of its atoms is too low, by up to about half where that atom is much the lighter. Reactants and products are each at their lowest found, and apart, from runs that aren't among those timed here. Free molecules and solids were relaxed in rev-vdW-DF2 too, in cells and meshes of their own, and each method has one cutoff for them and the slab. Atoms count as bonded within 1.22 times the sum of their covalent radii plus 0.1 Å, and hollows of different stacking aren't told apart.", "search": "The learned potential PET-MAD began 18 scans and 40 guesses with the bonds half made, and refined the lowest, which it also tried at 24 other places. Another learned potential climbed from 32 copies of the lowest tops. DFT tried 4 of the lowest paths, and a lower one may exist. Moves between sites and conformers are taken to be faster than the step. One calculator jumped between all these structures, which is the likely cause of any warning on its trajectory's energy.", "known_errors": ["Against 15 barriers of small molecules on Ru, Rh, Ir and NiAl, derived from measurements (three are those of functionals that match molecular beams, one of them RPBE), the mean absolute error was 0.41 eV (46% of the mean size) in rev-vdW-DF2, 0.50 (55%) in r²SCAN+rVV10, 0.35 (39%) in optB88-vdW and 0.16 (18%) in RPBE. On average rev-vdW-DF2 put the 7 from the gas 0.56 eV (77%) too low, the 5 splittings on the surface 0.29 eV (31%) too low and the 3 recombinations 0.28 eV (22%) too high. In rev-vdW-DF2, 29 differences between them of over 0.2 eV (0.87 on average) were 58% off, and 86% had the right sign. So rev-vdW-DF2 missed our pass mark (0.2 eV and 25%, with differences under 50% off and 85% right in sign). RPBE met it. Trends between faces are barely tested. No measured case had a halogen, a precursor or a large ligand, or was on Mo or a silicide.", "A random 162 steps were searched again on PET-MAD alone, about three times as hard and from another seed. In rev-vdW-DF2 its top was over 0.1 eV lower (about 14% of a typical barrier) in 24, and that much higher in 11. Only 10 of the lower ones were converged saddles that lead to the products, and those were at most 0.5 eV lower.", "As a test of the program alone, VASP made r²SCAN+rVV10 single points on the same structures for 1099 steps of smaller fragments without spin. Its barriers differed from our DFT code's by a mean 0.004 eV (0.6% of their mean size), and by at most 0.03."], "outcome": "The top is a saddle that was converged on DFT's forces, with a negative curvature along its mode. DFT relaxations from its two sides gave the structures before and after it. Those could stop at 0.05 eV/Å, so either may be a shelf and no true minimum.", "top_above_the_reactants_eV": {"rev-vdW-DF2": 0.8, "r²SCAN+rVV10": 0.76, "optB88-vdW": 0.94, "RPBE": 0.77, "range": "0.18 eV, 22% of their mean size (0.18 eV without RPBE)"}, "top_above_the_free_molecule_eV": {"rev-vdW-DF2": -0.83, "r²SCAN+rVV10": -1.04, "optB88-vdW": -0.63, "RPBE": 0.12, "range": "1.16 eV, 177% of their mean size (0.41 eV without RPBE)", "signs": "differ, but only by RPBE's"}, "reaction_energy_eV": {"rev-vdW-DF2": -0.29, "r²SCAN+rVV10": -0.46, "optB88-vdW": -0.14, "RPBE": -0.25, "range": "0.32 eV, 112% of their mean size (0.32 eV without RPBE)", "signs": "agree"}, "rates": {"about": "By transition-state theory, at kT/h over the highest in free energy of the top and the two sides, with no tunnelling, diffusion or count of equivalent paths. Where two fragments meet, a constant is per site, and is to be multiplied by both coverages. The adsorbate's atoms vibrate harmonically on a rigid slab, with imaginary modes and those under 50 cm⁻¹ raised to that, which understates the entropy of what is loosely bound.", "°C": [200, 300, 400], "forward": {"rev-vdW-DF2_zero_point_change_to_the_top_eV": -0.16, "rev-vdW-DF2_prefactor_over_the_top_at_300_°C_per_s": "1.5e+13", "log10_rate_constant_per_s": {"rev-vdW-DF2": [6.3, 7.6, 8.5], "r²SCAN+rVV10": [6.8, 8.0, 8.8], "optB88-vdW": [4.8, 6.4, 7.4], "RPBE": [6.6, 7.9, 8.7], "range": [2.0, 1.6, 1.4], "range_without_RPBE": [2.0, 1.6, 1.4]}}, "backward": {"rev-vdW-DF2_zero_point_change_to_the_top_eV": -0.01, "rev-vdW-DF2_prefactor_over_the_top_at_300_°C_per_s": "2.1e+13", "log10_rate_constant_per_s": {"rev-vdW-DF2": [1.7, 3.8, 5.3], "r²SCAN+rVV10": [0.4, 2.7, 4.3], "optB88-vdW": [1.9, 3.9, 5.4], "RPBE": [2.5, 4.4, 5.8], "range": [2.1, 1.7, 1.5], "range_without_RPBE": [1.5, 1.2, 1.1]}}, "from_the_gas": {"about": "Of an ideal gas that is trapped at every collision, and then either leaves or takes this step, on 15 sites a nm².", "collisions_per_site_and_s_at_10_Pa": [13000.0, 12000.0, 11000.0], "log10_chance_per_collision": {"rev-vdW-DF2": [0.0, 0.0, 0.0], "r²SCAN+rVV10": [0.0, 0.0, 0.0], "optB88-vdW": [0.0, 0.0, 0.0], "RPBE": [-4.8, -4.6, -4.4], "range": [4.8, 4.6, 4.4], "range_without_RPBE": [0.0, 0.0, 0.0]}}}, "in_rev-vdW-DF2": {"apart": {"CH2CCH2*": "C to 1 Rh (×2); C to 1 Al and 2 Rh", "CH2CCH*": "C to 2 Al and 1 Rh (×2); C to 1 Rh", "H*": "H to 1 Al and 2 Rh"}, "along_the_path": {"before": {"eV_against_the_top_on_the_structures_mesh": -0.55, "parting_C5–H7_Å": 1.1, "bonded": "C to 1 Rh (×2)"}, "top": {"eV_against_the_top_on_the_structures_mesh": 0.0, "parting_C5–H7_Å": 1.62, "bonded": "C to 1 Al and 1 Rh; C to 1 Al and 2 Rh; H to 1 Rh"}, "after": {"eV_against_the_top_on_the_structures_mesh": -0.49, "parting_C5–H7_Å": 3.05, "bonded": "C to 1 Al; C to 1 Al and 1 Rh; C to 1 Al and 2 Rh; H to 1 Al and 2 Rh"}}, "at_the_top": {"bonds_to_the_slab_Å": {"C4–Rh(s)": [2.07], "C4–Al(s)": [2.36], "C5–Rh(s)": [2.13, 2.21], "C5–Al(s)": [2.4], "H7–Rh(s)": [1.64]}, "own_bonds_Å": {"C1–H2": 1.09, "C1–H3": 1.09, "C1–C4": 1.35, "C4–C5": 1.42, "C5–H6": 1.1}, "bader_charge_e": -0.73, "bader_charges_e": {"C1": -0.08, "H2": 0.05, "H3": 0.05, "C4": -0.39, "C5": -0.41, "H6": 0.07, "H7": -0.02}, "work_function_eV": {"clean": 5.05, "with_it": 4.51}, "d_band_centre_of_the_bonded_atoms_when_clean_eV": -1.61, "largest_move_of_a_slab_atom_Å": 0.16, "wavenumbers_cm-1": "773i 92 147 254 289 347 400 491 542 651 828 867 960 1050 1091 1404 1586 1805 2954 3015 3099", "structure_Å": "C1 0.00 0.00 2.60; H2 0.46 0.55 3.42; H3 0.22 -1.07 2.52; C4 -0.84 0.62 1.74; C5 -1.30 1.94 1.52; H6 -1.96 2.41 2.27; H7 -0.06 2.98 1.59; Al(s) 0.81 0.32 0.07; Rh(s) -1.84 0.49 -0.06; Al(s) -2.86 2.91 -0.04; Rh(s) -0.17 2.86 -0.04"}}, "notes": ["No barrier was sought between the gas and its adsorbed state."], "run_times": ["a search for a fragment's poses with the learned potential PET-MAD (71 atoms): 244 s on 16 vCPUs (AMD EPYC).", "a search for a step's saddles with the learned potential PET-MAD (71 atoms): 312 s on 16 vCPUs (AMD EPYC).", "rev-vdW-DF2 search for a saddle and its ends in our DFT code, with the learned potential PET-MAD choosing the steps, 2 runs (71 atoms): 508 to 541 s each on 16 vCPUs (AMD EPYC, Intel Xeon).", "rev-vdW-DF2 relaxation of a slab in our DFT code (64 atoms): 21 s on 16 vCPUs (AMD EPYC).", "rev-vdW-DF2 single point on a slab in our DFT code, with a search for lower electronic states, 3 runs (64 to 71 atoms): 12 to 143 s each on 16 vCPUs (AMD EPYC).", "r²SCAN+rVV10 single point on a slab in our DFT code, with a search for lower electronic states, 2 runs (64 to 71 atoms): 55 to 120 s each on 16 vCPUs (AMD EPYC, Intel Xeon).", "optB88-vdW single point on a slab in our DFT code, with a search for lower electronic states, 2 runs (64 to 71 atoms): 19 to 53 s each on 16 vCPUs (AMD EPYC).", "RPBE single point on a slab in our DFT code, with a search for lower electronic states, 2 runs (64 to 71 atoms): 16 to 56 s each on 16 vCPUs (AMD EPYC, Intel Xeon).", "searches for saddles and their ends with a learned potential, and not DFT (71 atoms): 17 s on one shared H100.", "rev-vdW-DF2 force constants of an adsorbate by finite differences in our DFT code, 2 runs (71 atoms): 132 to 238 s each on 16 vCPUs (AMD EPYC)."]}